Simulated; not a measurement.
{"formula": "CrGeAsO", "space_group": "Pmc2_1", "property": "lattice thermal conductivity", "of": {"temperature_K": 300}, "method": {"name": "harmonic phonons by finite displacements in r²SCAN", "program": "Our DFT code for the forces and phonopy 4.13 for the interpolation, with our own scripts for the force constants and sums", "known_error": "In our tests of r²SCAN, 11 of 136 crystals with a measured structure had an imaginary mode, and in 7 crystals whose lowest mode was at 20i to 73i cm⁻¹, VASP's lay within 9 cm⁻¹ of it."}, "notes": ["The electrons are smeared by 0.15 eV, which weakens any anomaly that comes from the Fermi surface.", "The k-points can move a metal's low modes far: in our tests a denser mesh raised one by half in one metal, and made a large imaginary one real in another.", "Wavevectors q are in the reciprocal axes of the conventional cell.", "The remaining notes are on the crystal's structure and ground state.", "r²SCAN can give a metal moments that are too large, or that the real one lacks, and can choose the wrong order."], "caution": "Some of these results are doubtful; see the notes after them.", "structure": {"cell": {"a": 5, "b": 5.233, "c": 5.09}, "sites": [["Cr", "2a", 0, 0.2872, 0], ["Ge", "2b", 0.5, 0.3013, 0.4148], ["As", "2a", 0, 0.2092, 0.5017], ["O", "2b", 0.5, 0.3627, 0.0495]], "relaxed_in": "r²SCAN", "starting_structure": "a calculated one from the Open Quantum Materials Database"}, "values": {"conductivity_W_per_m_K": null}, "ground_state": {"method": "r²SCAN", "program": "our DFT code", "energy_above_hull_meV_per_atom": 536, "magnetic_order": "antiferromagnetic"}, "notes_on_the_results": {"notes": ["No conductivity was calculated, since the Boltzmann equation needs every phonon to be real.", "The imaginary modes weren't calculated again with more k-points, although too few can make one where the bands are steep.", "There are imaginary modes at 8 of the 8 wavevectors that were calculated. The lowest calculated mode is 189i cm⁻¹ at q = (1/2, 0, 0). It has 89% of its kinetic energy on O, and moves the atoms mostly along a. O moves furthest. So in r²SCAN the crystal would distort at 0 K, but that functional can invent such a mode in a magnetic metal. In our test it gave a stable ferromagnet (hcp Co) a mode of about 250i cm⁻¹ in two codes, where PBEsol has a real one at 266 cm⁻¹. But 10% of the modes in its spectrum are imaginary, against 1% in that test.", "The remaining notes are on the crystal's structure and ground state.", "The crystal's relaxation moved far from the starting structure.", "Another structure of this formula, one from OQMD in space group P4/nmm, lies 90 meV per atom below the crystal."]}, "run_times": {"this_property": ["Our DFT code, r²SCAN single point, 65 runs (spin-polarised): from 42 s (16 atoms, 384 k-points) to 2.5 min (32 atoms, 192 k-points) on 16 vCPUs (AMD EPYC), summing to 1.8 h.", "phonopy, phonon spectrum and thermal properties from given force constants (8 atoms): 2 s on 4 vCPUs (AMD EPYC).", "phonopy, phonon density of states from given force constants (8 atoms): 1 s on 4 vCPUs (AMD EPYC).", "Together these used 29 vCPU-hours."]}}